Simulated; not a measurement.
{"formula": "Cu2CdSnTe3S", "space_group": "Cm", "property": "band gap under pressure", "method": {"name": "r²SCAN+rVV10, from cells of slightly less and more volume with the shape and atoms relaxed, at 0 K", "program": "dft", "known_error": "In our tests of r²SCAN on nine mostly stiff crystals without moments, the gap's dE/d ln V was on average 1.0 eV from the measured one and its dE/dP 7 meV per GPa, though a soft crystal's error per GPa can be many times that."}, "notes": ["The remaining notes are on the crystal's structure and ground state.", "The ground state's two gaps alone don't show whether spin–orbit coupling has inverted the bands.", "r²SCAN+rVV10 puts Cu's and Ag's filled d levels too high, so such a compound's gap is typically 0.6 to 1.1 eV too narrow, and can close."], "caution": "Some of these results are doubtful; see the notes after them.", "values": {"gap_slope_with_pressure_meV_per_GPa": 22.5, "gap_slope_with_log_volume_eV": -1.27, "least_direct_gap_slope_with_log_volume_eV": -2.27, "hydrostatic_bulk_modulus_GPa": 56.3}, "structure": {"cell": {"a": 8.544, "b": 8.569, "c": 7.3, "beta": 125.2}, "sites": [["Cu", "4b", 0, 0.2241, 0], ["Cd", "2a", 0.4687, 0, 0.4588], ["Sn", "2a", 0.0053, 0, 0.4693], ["Te", "2a", 0.6062, 0, 0.1873], ["Te", "4b", 0.1336, 0.25, 0.763], ["S", "2a", 0.101, 0, 0.2046]], "relaxed_in": "r²SCAN+rVV10", "starting_structure": "a calculated one from the Open Quantum Materials Database"}, "ground_state": {"method": "r²SCAN+rVV10", "program": "dft", "energy_above_hull_meV_per_atom": 32, "band_gap_eV": 0.18, "band_gap_with_spin_orbit_eV": 0.1, "magnetic_order": "none"}, "notes_on_the_results": {"notes": ["With 1% less and more volume (steps of 0.01 in ln V), and the shape and atoms relaxed, the pressure changes by +0.58 and −0.55 GPa, which is a bulk modulus of 56.3 GPa. Each 1% of volume changes a by 0.35%, b by 0.34% and c by 0.32%, and the angles too.", "The r²SCAN+rVV10 gap changes by +13 meV when squeezed and by −12 meV when stretched, so dE/d ln V is −1.27 eV and dE/dP is 22.5 meV per GPa.", "The least direct gap changes by +23 meV when squeezed and by −22 meV when stretched, so its dE/d ln V is −2.27 eV and its dE/dP is 40.3 meV per GPa.", "Spin–orbit coupling may invert the bands, and these values, which leave it out, could then be far off."]}, "run_times": {"this_property": ["r²SCAN+rVV10 relaxation in a fixed cell, 7 runs (8 atoms, 180 k-points): from 11 s (1 step) to 43 s (3 steps) on 16 vCPUs, summing to 3.0 min.", "r²SCAN+rVV10 single point with band energies, 3 runs (8 atoms, 5×5×5 k-mesh): from 14 s (bands at 173 k-points) to 19 s (bands at 186 k-points) on 16 vCPUs (AMD EPYC), summing to 50 s.", "Together these used 61 vCPU-minutes."]}}